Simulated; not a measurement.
{"material": "TiSi on Ga₂AsSb(001)", "family": "semiconductors under one contact", "design": {"semiconductor": "Ga2AsSb", "face": "(001)", "contact": "TiSi"}, "name": "TiSi on Ga₂AsSb(001)", "semiconductor": "Ga2AsSb", "semiconductor_face": "(001)", "contact": "TiSi", "contact_structure": "FeB type", "contact_space_group": "Pnma", "spin": "none, so any magnetic order is left out", "terminating_element": null, "segregated_element": null, "method": "Periodic cells of alternating semiconductor and contact, each with two interfaces and its own orientation of the contact, which takes the strain. The learned potential PET-MAD chose each cell's endings and arrangement. Our DFT code then relaxed all but the semiconductor's middle in r²SCAN (PAW, 480 eV). A barrier joins r²SCAN's Fermi level to the bulk's HSE06 band edges through the electrostatic potential in that middle, with spin–orbit coupling in the valence edge. It and the interface energy are means of the cell's two interfaces. The interface energy is against the bulk semiconductor and the strained contact, whose strain energy is the learned potential's, at the chemical potentials given, which are in the middle of any range that is left free, and against the pure element for any added atoms. That with no reservoir has each cell at the potentials that favour it least, of those that the two crystals allow with the difference between the two mixed elements held as given. A relaxation has settled once its forces are under 0.12 eV/Å and the next step promises under 0.03 eV, or once they are under 0.35 eV/Å and two steps have gained under 0.03 eV.", "check_against_measurements": {"summary": "The calculated electron barriers were compared with 84 published values, for cleanly laid metals and a few silicides on 16 semiconductors, and their difference between two semiconductors under one contact was 0.42 eV off (root mean square), or 0.38 eV without two partly finished cases. Diamond, SiC, GaN and ZnO were then set aside, as their barriers had been 0.6 to 1.2 eV off in separate checks of changing the contact, and on the other eleven it was 0.30 eV off, against 0.58 eV for predicting none, with barriers that were 0.16 eV too low on average, and nearly 0.4 eV on ZnS, ZnTe and CdTe. The difference between two contacts on one III–V crystal was worse than predicting none, and so was that between two nitrides or other such compounds on Si or Ge. On Ge, counting a later comparison, six of the seven contacts that were calculated under 0.35 eV measure 0.49 to 0.60. The ordered alloys, InAs, GaSb, AlSb, AlP, BP, BAs, BeTe, CdSe, the polar faces of CdS, compound contacts on any of these but Si and Ge, hole barriers, interface energies and the effect of changing the face are unchecked.", "properties": {"electron barrier": {"bar": "missed, with an error in a change of 0.42 eV, against a bar of 0.40 and 1.50 for predicting no change, once two partly finished cases are counted", "least_change_taken_as_resolved": "0.45 eV"}}, "failed": {"a barrier's change between two contacts on one III–V crystal": "an error in a change of 0.22 eV, against a bar of 0.40 and 0.17 for predicting no change", "a barrier's change between two nitrides or other such compounds on Si or Ge": "an error in a change of 0.36 eV, against a bar of 0.40 and 0.26 for predicting no change"}}, "notes": ["arsenic's chemical potential is against its layers as r²SCAN relaxed them, which lie much further apart than in grey arsenic", "every interface is clean and at 0 K; the search lets the outer 3 to 4 Å of each crystal mix, which for a reactive metal can take up most or all of the contact, as that may be only 11 Å thick", "the search is short and can miss the lowest arrangement, and the barriers have no image lowering or band bending", "the k-mesh is shifted to leave out the zone's centre, so states at a band's very edge aren't sampled; a negative barrier means that the Fermi level lies in the band, and its size is rough", "VASP supplied the band edges' small steps from the k-mesh to the true extrema, and the spin–orbit shift", "the two mixed elements' chemical potentials differ as the energies of formation of GaAs and GaSb do, or as nearly as the contact allows", "Ga₂AsSb is an ordered crystal, which stands for the alloy with equal parts", "a parent compound's calculated gap is 0.2 to 0.4 eV too narrow, so this crystal's is probably narrower than the real alloy's"], "caution": "Some of these results are doubtful; see the notes after them.", "electron_barrier_eV": 0.19, "hole_barrier_eV": 0.22, "hse06_band_gap_eV": 0.41, "interface_energy_J_per_m2": 0.86, "interface_energy_with_no_reservoir_J_per_m2": 1.75, "values_are": "means over the cells", "cells_without_a_result": 0, "barrier_standard_error_eV": 0.08, "barrier_standard_error_is": "from the 0.14 eV by which such a contact's cells usually scatter", "chemical_potentials_against_the_elements_eV": {"Ga": -0.2, "As": -0.63, "Sb": -0.2, "Ti": -0.8, "Si": -0.8}, "cells": [{"contact_face": "(100)", "contact_strains_percent": [1.8, -5.5], "area_angstrom2": 104.6, "formula": "As30Ga48Sb25Si36Ti49", "electron_barrier_eV": 0.2, "hole_barrier_eV": 0.21, "interface_energy_J_per_m2": 0.77, "k_mesh": [4, 2, 1], "largest_force_eV_per_angstrom": 0.076, "relaxation_settled": true, "thickest_mixed_layer_angstrom": 1.4, "contact_atoms": 85, "contact_atoms_over_3.6_angstrom_from_the_semiconductors": 50, "structure_from_the_learned_potential": {"lattice_angstrom": [[8.351, 0.0, 0.0], [0.0, 12.527, 0.0], [1.763, -0.385, 37.185]], "species": ["Si", "Si", "Si", "Si", "Si", "Si", "Si", "Si", "Si", "Si", "Si", "Si", "Ti", "Ti", "Ti", "Ti", "Ti", "Ti", "Ti", "Ti", "Ti", "Ti", "Ti", "Ti", "As", "As", "As", "As", "As", "As", "Ga", "Ti", "Ga", "Ga", "Ga", "Ga", "Ga", "Sb", "Sb", "Sb", "Sb", "Sb", "Sb", "Ga", "Ga", "Ga", "Ga", "Ga", "Ga", "As", "As", "As", "As", "As", "As", "Ga", "Ga", "Ga", "Ga", "Ga", "Ga", "Sb", "Sb", "Sb", "Sb", "Sb", "Sb", "Ga", "Ga", "Ga", "Ga", "Ga", "Ga", "As", "As", "As", "As", "As", "As", "Ga", "Ga", "Ga", "Ga", "Ga", "Ga", "Sb", "Sb", "Sb", "Sb", "Sb", "Sb", "Ga", "Ga", "Ga", "Ga", "Ga", "Ga", "As", "As", "As", "As", "As", "As", "Ga", "Ga", "Ga", "Ga", "Ga", "Ga", "Sb", "Sb", "Sb", "Sb", "Sb", "Sb", "Ga", "Ga", "Sb", "Ga", "Ga", "Ga", "Ga", "As", "As", "As", "As", "As", "As", "Ti", "Ti", "Ti", "Ti", "Ti", "Ti", "Ti", "Ti", "Ti", "Ti", "Ti", "Ti", "Si", "Si", "Si", "Si", "Si", "Si", "Si", "Si", "Si", "Si", "Si", "Si", "Ti", "Ti", "Ti", "Ti", "Ti", "Ti", "Ti", "Ti", "Ti", "Ti", "Ti", "Ti", "Si", "Si", "Si", "Si", "Si", "Si", "Si", "Si", "Si", "Si", "Si", "Si", "Ti", "Ti", "Ti", "Ti", "Ti", "Ti", "Ti", "Ti", "Ti", "Ti", "Ti", "Ti"], "cartesian_positions_angstrom": [[2.265, 6.442, -16.854], [5.065, 4.381, -16.844], [2.262, 0.198, -16.839], [7.824, 2.28, -16.838], [7.815, 8.558, -16.818], [5.053, 10.648, -16.822], [0.034, 0.042, -16.202], [2.851, 4.212, -16.191], [2.832, 10.478, -16.17], [5.59, 2.145, -16.155], [5.588, 8.421, -16.141], [0.048, 6.345, -16.103], [1.561, 8.435, -15.44], [4.326, 6.375, -15.404], [7.135, 4.315, -15.415], [1.533, 2.214, -15.386], [7.102, 10.566, -15.359], [4.291, 0.109, -15.364], [1.489, 11.613, -14.402], [7.076, 1.162, -14.391], [1.627, 5.338, -14.361], [4.295, 9.595, -14.294], [4.301, 3.298, -14.305], [6.994, 7.534, -14.268], [0.26, 9.47, -13.58], [5.732, 5.323, -13.547], [0.102, 3.361, -13.544], [2.95, 7.498, -13.536], [5.71, 11.698, -13.494], [2.974, 1.183, -13.496], [0.562, 0.551, -12.47], [2.12, 3.101, -12.153], [6.258, 9.472, -12.12], [6.148, 1.933, -12.019], [1.81, 10.72, -11.862], [2.436, 5.786, -11.784], [6.397, 6.76, -11.616], [4.097, 10.349, -10.471], [4.048, 2.195, -10.328], [0.008, 2.104, -10.304], [0.244, 6.303, -10.281], [8.083, 10.419, -10.248], [4.332, 6.298, -10.081], [4.115, 12.512, -8.84], [0.124, 4.246, -8.647], [0.003, 8.366, -8.645], [8.25, 0.016, -8.658], [4.063, 8.45, -8.641], [4.359, 4.133, -8.608], [6.164, 0.011, -7.321], [6.395, 4.164, -7.241], [6.223, 8.368, -7.31], [2.053, 12.504, -7.354], [2.201, 4.169, -7.275], [2.042, 8.379, -7.23], [6.257, 10.45, -5.926], [6.265, 2.068, -5.904], [6.264, 6.29, -5.913], [2.083, 10.472, -5.901], [2.091, 2.061, -5.929], [2.093, 6.261, -5.902], [0.0, 10.439, -4.326], [8.351, 2.088, -4.326], [0.0, 6.264, -4.326], [4.176, 10.439, -4.326], [4.176, 2.088, -4.326], [4.176, 6.264, -4.326], [0.0, 0.0, -2.748], [8.351, 4.176, -2.748], [8.351, 8.351, -2.748], [4.176, 12.527, -2.748], [4.176, 4.176, -2.748], [4.176, 8.351, -2.748], [6.264, 0.0, -1.374], [6.264, 4.176, -1.374], [6.264, 8.351, -1.374], [2.088, 12.527, -1.374], [2.088, 4.176, -1.374], [2.088, 8.351, -1.374], [6.264, 10.439, 0.0], [6.264, 2.088, 0.0], [6.264, 6.264, 0.0], [2.088, 10.439, 0.0], [2.088, 2.088, 0.0], [2.088, 6.264, 0.0], [0.0, 10.439, 1.579], [8.351, 2.088, 1.579], [0.0, 6.264, 1.579], [4.176, 10.439, 1.579], [4.176, 2.088, 1.579], [4.176, 6.264, 1.579], [0.0, 0.0, 3.158], [8.351, 4.176, 3.158], [8.351, 8.351, 3.158], [4.176, 12.527, 3.158], [4.176, 4.176, 3.158], [4.176, 8.351, 3.158], [6.264, 0.0, 4.531], [6.264, 4.176, 4.531], [6.264, 8.351, 4.531], [2.088, 12.527, 4.531], [2.088, 4.176, 4.531], [2.088, 8.351, 4.531], [6.214, 10.462, 5.888], [6.26, 2.062, 5.882], [6.233, 6.313, 5.973], [2.12, 10.479, 5.888], [2.222, 2.069, 5.925], [2.047, 6.193, 5.962], [4.126, 6.209, 7.578], [-0.06, 11.081, 7.389], [4.146, 10.645, 7.508], [-0.06, 6.116, 7.65], [0.087, 1.471, 7.327], [4.319, 1.984, 7.604], [3.505, 8.463, 8.736], [4.15, 0.032, 9.555], [0.919, 8.261, 9.317], [4.818, 4.111, 9.073], [7.32, 4.722, 9.822], [0.82, 1.504, 9.886], [7.244, 10.834, 9.86], [1.236, 4.927, 10.975], [6.688, 13.379, 10.864], [1.226, 11.23, 10.922], [6.625, 7.018, 10.954], [4.008, 9.12, 11.033], [3.869, 2.895, 11.07], [2.449, 7.077, 11.721], [5.379, 4.865, 11.802], [-0.232, 2.9, 11.859], [2.581, 0.775, 11.747], [-0.235, 9.066, 11.735], [5.37, 11.226, 11.758], [-0.259, 6.001, 12.82], [-0.258, 12.279, 12.795], [2.511, 3.937, 12.897], [5.326, 8.05, 12.852], [2.524, 10.185, 12.807], [5.357, 1.846, 12.83], [3.999, 6.067, 13.551], [1.238, 8.173, 13.596], [6.813, 3.996, 13.654], [4.04, 12.345, 13.578], [1.257, 1.889, 13.606], [6.819, 10.24, 13.579], [4.592, 3.845, 14.292], [1.792, 5.951, 14.284], [7.377, 8.01, 14.278], [1.81, 12.191, 14.252], [7.387, 1.751, 14.276], [4.593, 10.108, 14.253], [6.04, 5.993, 15.147], [6.064, 12.243, 15.128], [3.275, 8.078, 15.134], [0.495, 3.9, 15.153], [3.28, 1.807, 15.14], [0.489, 10.168, 15.129], [0.492, 7.041, 16.136], [0.503, 13.291, 16.124], [6.06, 9.123, 16.118], [3.273, 4.952, 16.125], [6.067, 2.854, 16.134], [3.279, 11.21, 16.115], [7.371, 4.881, 17.007], [7.368, 11.136, 17.001], [4.575, 6.964, 17.01], [1.802, 2.788, 17.008], [4.588, 13.221, 17.0], [1.799, 9.055, 17.003], [6.813, 7.131, 17.618], [6.82, 0.864, 17.612], [4.034, 9.221, 17.612], [1.251, 5.047, 17.625], [4.032, 2.953, 17.615], [1.25, 11.305, 17.616], [5.342, 4.964, 18.49], [5.342, 11.232, 18.502], [2.545, 7.067, 18.51], [-0.229, 2.881, 18.496], [2.556, 13.321, 18.494], [-0.234, 9.149, 18.505], [-0.214, 6.03, 19.488], [-0.234, 12.285, 19.48], [5.346, 8.101, 19.476], [2.558, 3.931, 19.486], [5.344, 1.836, 19.473], [2.561, 10.186, 19.476]]}, "structure_relaxed_in_r2scan": {"lattice_angstrom": [[8.351, 0.0, 0.0], [0.0, 12.527, 0.0], [1.749, -0.371, 37.166]], "species": ["Si", "Si", "Si", "Si", "Si", "Si", "Si", "Si", "Si", "Si", "Si", "Si", "Ti", "Ti", "Ti", "Ti", "Ti", "Ti", "Ti", "Ti", "Ti", "Ti", "Ti", "Ti", "As", "As", "As", "As", "As", "As", "Ga", "Ti", "Ga", "Ga", "Ga", "Ga", "Ga", "Sb", "Sb", "Sb", "Sb", "Sb", "Sb", "Ga", "Ga", "Ga", "Ga", "Ga", "Ga", "As", "As", "As", "As", "As", "As", "Ga", "Ga", "Ga", "Ga", "Ga", "Ga", "Sb", "Sb", "Sb", "Sb", "Sb", "Sb", "Ga", "Ga", "Ga", "Ga", "Ga", "Ga", "As", "As", "As", "As", "As", "As", "Ga", "Ga", "Ga", "Ga", "Ga", "Ga", "Sb", "Sb", "Sb", "Sb", "Sb", "Sb", "Ga", "Ga", "Ga", "Ga", "Ga", "Ga", "As", "As", "As", "As", "As", "As", "Ga", "Ga", "Ga", "Ga", "Ga", "Ga", "Sb", "Sb", "Sb", "Sb", "Sb", "Sb", "Ga", "Ga", "Sb", "Ga", "Ga", "Ga", "Ga", "As", "As", "As", "As", "As", "As", "Ti", "Ti", "Ti", "Ti", "Ti", "Ti", "Ti", "Ti", "Ti", "Ti", "Ti", "Ti", "Si", "Si", "Si", "Si", "Si", "Si", "Si", "Si", "Si", "Si", "Si", "Si", "Ti", "Ti", "Ti", "Ti", "Ti", "Ti", "Ti", "Ti", "Ti", "Ti", "Ti", "Ti", "Si", "Si", "Si", "Si", "Si", "Si", "Si", "Si", "Si", "Si", "Si", "Si", "Ti", "Ti", "Ti", "Ti", "Ti", "Ti", "Ti", "Ti", "Ti", "Ti", "Ti", "Ti"], "cartesian_positions_angstrom": [[2.267, 6.431, -16.863], [5.057, 4.368, -16.864], [2.254, 0.19, -16.84], [7.829, 2.259, -16.831], [7.82, 8.552, -16.839], [5.064, 10.639, -16.839], [0.027, 0.021, -16.189], [2.846, 4.196, -16.206], [2.846, 10.469, -16.185], [5.595, 2.139, -16.149], [5.596, 8.404, -16.173], [0.052, 6.34, -16.112], [1.571, 8.433, -15.454], [4.349, 6.364, -15.408], [7.131, 4.307, -15.429], [1.534, 2.199, -15.336], [7.113, 10.538, -15.338], [4.302, 0.081, -15.374], [1.51, 11.591, -14.415], [7.06, 1.174, -14.366], [1.664, 5.355, -14.365], [4.332, 9.591, -14.316], [4.289, 3.303, -14.298], [6.996, 7.555, -14.285], [0.308, 9.45, -13.541], [5.753, 5.324, -13.525], [0.1, 3.422, -13.517], [2.974, 7.511, -13.534], [5.724, 11.695, -13.448], [3.017, 1.185, -13.488], [0.624, 0.64, -12.556], [2.138, 3.114, -12.169], [6.258, 9.486, -12.101], [6.158, 1.946, -11.987], [1.737, 10.771, -11.808], [2.463, 5.801, -11.808], [6.36, 6.776, -11.619], [4.054, 10.357, -10.47], [4.056, 2.2, -10.314], [-0.006, 2.074, -10.316], [0.24, 6.311, -10.304], [8.034, 10.411, -10.216], [4.322, 6.294, -10.064], [4.124, 12.508, -8.838], [0.124, 4.234, -8.682], [-0.006, 8.346, -8.643], [8.232, 0.02, -8.653], [4.047, 8.458, -8.639], [4.353, 4.128, -8.587], [6.157, 0.013, -7.309], [6.404, 4.164, -7.242], [6.214, 8.367, -7.31], [2.053, 12.5, -7.362], [2.19, 4.172, -7.284], [2.034, 8.375, -7.223], [6.258, 10.443, -5.924], [6.263, 2.07, -5.9], [6.267, 6.292, -5.913], [2.084, 10.473, -5.902], [2.091, 2.06, -5.938], [2.088, 6.256, -5.902], [0.0, 10.439, -4.326], [8.351, 2.088, -4.326], [0.0, 6.264, -4.326], [4.176, 10.439, -4.326], [4.176, 2.088, -4.326], [4.176, 6.264, -4.326], [0.0, 0.0, -2.748], [8.351, 4.176, -2.748], [8.351, 8.351, -2.748], [4.176, 12.527, -2.748], [4.176, 4.176, -2.748], [4.176, 8.351, -2.748], [6.264, 0.0, -1.374], [6.264, 4.176, -1.374], [6.264, 8.351, -1.374], [2.088, 12.527, -1.374], [2.088, 4.176, -1.374], [2.088, 8.351, -1.374], [6.264, 10.439, 0.0], [6.264, 2.088, 0.0], [6.264, 6.264, 0.0], [2.088, 10.439, 0.0], [2.088, 2.088, 0.0], [2.088, 6.264, 0.0], [0.0, 10.439, 1.579], [8.351, 2.088, 1.579], [0.0, 6.264, 1.579], [4.176, 10.439, 1.579], [4.176, 2.088, 1.579], [4.176, 6.264, 1.579], [0.0, 0.0, 3.158], [8.351, 4.176, 3.158], [8.351, 8.351, 3.158], [4.176, 12.527, 3.158], [4.176, 4.176, 3.158], [4.176, 8.351, 3.158], [6.264, 0.0, 4.531], [6.264, 4.176, 4.531], [6.264, 8.351, 4.531], [2.088, 12.527, 4.531], [2.088, 4.176, 4.531], [2.088, 8.351, 4.531], [6.231, 10.454, 5.881], [6.28, 2.055, 5.89], [6.255, 6.318, 5.979], [2.133, 10.482, 5.889], [2.184, 2.072, 5.934], [2.074, 6.184, 5.98], [4.16, 6.206, 7.599], [-0.04, 11.03, 7.383], [4.163, 10.646, 7.503], [-0.039, 6.11, 7.646], [0.074, 1.421, 7.367], [4.31, 1.981, 7.572], [3.508, 8.464, 8.74], [4.106, 0.06, 9.533], [0.904, 8.284, 9.265], [4.861, 4.073, 9.071], [7.321, 4.788, 9.843], [0.756, 1.31, 9.954], [7.289, 10.871, 9.88], [1.248, 4.923, 10.93], [6.64, 13.382, 10.846], [1.268, 11.256, 10.856], [6.593, 7.039, 10.916], [4.009, 9.133, 11.026], [3.87, 2.918, 11.054], [2.412, 7.087, 11.708], [5.379, 4.866, 11.839], [-0.232, 2.907, 11.86], [2.603, 0.794, 11.779], [-0.247, 9.038, 11.728], [5.368, 11.214, 11.772], [-0.286, 5.993, 12.8], [-0.255, 12.276, 12.766], [2.49, 3.942, 12.893], [5.315, 8.049, 12.863], [2.512, 10.2, 12.804], [5.349, 1.859, 12.836], [3.981, 6.075, 13.572], [1.23, 8.185, 13.609], [6.814, 3.991, 13.676], [4.041, 12.353, 13.601], [1.255, 1.899, 13.62], [6.823, 10.242, 13.588], [4.591, 3.855, 14.31], [1.781, 5.958, 14.294], [7.377, 8.013, 14.291], [1.811, 12.201, 14.266], [7.39, 1.744, 14.291], [4.595, 10.112, 14.264], [6.046, 6.004, 15.146], [6.073, 12.252, 15.132], [3.277, 8.085, 15.125], [0.5, 3.906, 15.149], [3.282, 1.826, 15.138], [0.494, 10.181, 15.124], [0.486, 7.046, 16.154], [0.501, 13.297, 16.141], [6.059, 9.129, 16.135], [3.269, 4.962, 16.146], [6.066, 2.857, 16.151], [3.282, 11.218, 16.128], [7.369, 4.883, 16.997], [7.369, 11.139, 16.994], [4.573, 6.973, 16.995], [1.8, 2.791, 17.003], [4.587, 13.232, 16.992], [1.801, 9.06, 16.99], [6.802, 7.133, 17.612], [6.811, 0.867, 17.612], [4.026, 9.227, 17.608], [1.24, 5.049, 17.623], [4.021, 2.959, 17.617], [1.242, 11.309, 17.608], [5.332, 4.977, 18.45], [5.334, 11.242, 18.469], [2.536, 7.068, 18.472], [-0.238, 2.881, 18.474], [2.543, 13.319, 18.462], [-0.236, 9.151, 18.467], [-0.234, 6.031, 19.471], [-0.241, 12.291, 19.468], [5.33, 8.103, 19.465], [2.531, 3.926, 19.49], [5.328, 1.836, 19.467], [2.546, 10.187, 19.458]]}}, {"contact_face": "(100)", "contact_strains_percent": [0.9, -4.6], "area_angstrom2": 104.6, "formula": "As29Ga49Sb24Si48Ti61", "electron_barrier_eV": 0.27, "hole_barrier_eV": 0.14, "interface_energy_J_per_m2": 1.01, "rough_electron_barriers_at_the_semiconductors_upper_and_lower_faces_from_the_field_in_its_middle_eV": [0.36, 0.19], "k_mesh": [4, 2, 1], "largest_force_eV_per_angstrom": 0.078, "relaxation_settled": true, "thickest_mixed_layer_angstrom": 1.4, "contact_atoms": 109, "contact_atoms_over_3.6_angstrom_from_the_semiconductors": 73, "structure_from_the_learned_potential": {"lattice_angstrom": [[4.176, 4.176, 0.0], [-12.527, 12.527, 0.0], [-4.937, 1.813, 39.879]], "species": ["Si", "Si", "Si", "Si", "Si", "Si", "Si", "Si", "Si", "Si", "Si", "Si", "Ti", "Ti", "Ti", "Ti", "Ti", "Ti", "Ti", "Ti", "Ti", "Ti", "Ti", "Ti", "As", "As", "As", "As", "Ga", "Ga", "As", "As", "Ga", "Ti", "Ga", "Ga", "Ga", "Sb", "Sb", "Sb", "Sb", "Sb", "Sb", "Ga", "Ga", "Ga", "Ga", "Ga", "Ga", "As", "As", "As", "As", "As", "As", "Ga", "Ga", "Ga", "Ga", "Ga", "Ga", "Sb", "Sb", "Sb", "Sb", "Sb", "Sb", "Ga", "Ga", "Ga", "Ga", "Ga", "Ga", "As", "As", "As", "As", "As", "As", "Ga", "Ga", "Ga", "Ga", "Ga", "Ga", "Sb", "Sb", "Sb", "Sb", "Sb", "Sb", "Ga", "Ga", "Ga", "Ga", "Ga", "Ga", "As", "As", "As", "As", "As", "As", "Ga", "Ga", "Ga", "Ga", "Ga", "Ga", "Sb", "Sb", "Sb", "Sb", "Sb", "Ga", "Ga", "Sb", "Ga", "Ga", "Ga", "Ga", "Ga", "As", "As", "As", "As", "As", "Ti", "Ti", "Ti", "Ti", "Ti", "Ti", "Ti", "Ti", "Ti", "Ti", "Ti", "Ti", "Si", "Si", "Si", "Si", "Si", "Si", "Si", "Si", "Si", "Si", "Si", "Si", "Ti", "Ti", "Ti", "Ti", "Ti", "Ti", "Ti", "Ti", "Ti", "Ti", "Ti", "Ti", "Si", "Si", "Si", "Si", "Si", "Si", "Si", "Si", "Si", "Si", "Si", "Si", "Ti", "Ti", "Ti", "Ti", "Ti", "Ti", "Ti", "Ti", "Ti", "Ti", "Ti", "Ti", "Si", "Si", "Si", "Si", "Si", "Si", "Si", "Si", "Si", "Si", "Si", "Si", "Ti", "Ti", "Ti", "Ti", "Ti", "Ti", "Ti", "Ti", "Ti", "Ti", "Ti", "Ti"], "cartesian_positions_angstrom": [[-7.201, 10.137, -16.81], [-10.696, 10.837, -16.785], [2.517, 3.158, -16.755], [-0.973, 3.84, -16.745], [-3.686, 9.456, -16.728], [-4.458, 4.579, -16.685], [-5.695, 8.359, -16.227], [-2.226, 7.631, -16.161], [-8.482, 13.927, -16.18], [-5.009, 13.264, -16.148], [1.224, 6.957, -16.096], [0.548, 2.085, -16.071], [-5.279, 10.92, -15.365], [-8.755, 11.591, -15.335], [-2.532, 5.306, -15.302], [0.94, 4.599, -15.293], [-12.265, 12.264, -15.274], [-5.994, 6.03, -15.114], [-3.955, 8.125, -14.413], [-7.351, 8.842, -14.416], [-10.115, 14.344, -14.359], [-6.762, 13.677, -14.367], [-1.208, 2.525, -14.295], [-0.515, 7.334, -14.266], [-6.945, 11.235, -13.534], [-0.844, 4.918, -13.447], [-10.538, 11.94, -13.453], [2.659, 4.23, -13.404], [-4.015, 10.636, -13.075], [-3.843, 5.723, -13.013], [-5.842, 7.737, -12.764], [-2.1, 8.621, -12.757], [1.691, 6.428, -12.013], [-8.471, 12.603, -12.138], [2.044, 2.208, -11.783], [-6.288, 14.25, -11.705], [-1.994, 10.296, -10.831], [-0.189, 2.211, -10.34], [-8.176, 10.464, -10.32], [-4.593, 10.45, -10.341], [-3.578, 6.118, -10.261], [-0.329, 6.25, -10.286], [-8.398, 14.658, -10.083], [-4.105, 8.319, -8.793], [-4.188, 12.503, -8.709], [0.008, 4.224, -8.658], [0.107, 8.248, -8.652], [-0.014, 0.195, -8.647], [-8.426, 12.474, -8.601], [-6.275, 12.532, -7.296], [-10.485, 12.542, -7.242], [-2.048, 8.389, -7.328], [-6.232, 8.311, -7.362], [2.083, 4.203, -7.279], [-2.043, 4.157, -7.225], [-6.256, 10.412, -5.94], [-10.453, 10.429, -5.9], [-2.09, 6.295, -5.922], [-6.263, 6.266, -5.923], [-10.437, 14.645, -5.9], [2.091, 6.266, -5.881], [-4.176, 10.439, -4.326], [-8.351, 10.439, -4.326], [0.0, 6.264, -4.326], [-4.176, 6.264, -4.326], [-8.351, 14.615, -4.326], [0.0, 2.088, -4.326], [-8.351, 8.351, -2.748], [-8.351, 12.527, -2.748], [-4.176, 4.176, -2.748], [-4.176, 8.351, -2.748], [0.0, 0.0, -2.748], [0.0, 4.176, -2.748], [-6.264, 12.527, -1.374], [-10.439, 12.527, -1.374], [-2.088, 8.351, -1.374], [-6.264, 8.351, -1.374], [2.088, 4.176, -1.374], [-2.088, 4.176, -1.374], [-6.264, 10.439, 0.0], [-10.439, 10.439, 0.0], [-2.088, 6.264, 0.0], [-6.264, 6.264, 0.0], [-10.439, 14.615, 0.0], [2.088, 6.264, 0.0], [-4.176, 10.439, 1.579], [-8.351, 10.439, 1.579], [0.0, 6.264, 1.579], [-4.176, 6.264, 1.579], [-8.351, 14.615, 1.579], [0.0, 2.088, 1.579], [-8.351, 8.351, 3.158], [-8.351, 12.527, 3.158], [-4.176, 4.176, 3.158], [-4.176, 8.351, 3.158], [0.0, 0.0, 3.158], [0.0, 4.176, 3.158], [-6.264, 12.527, 4.531], [-10.439, 12.527, 4.531], [-2.088, 8.351, 4.531], [-6.264, 8.351, 4.531], [2.088, 4.176, 4.531], [-2.088, 4.176, 4.531], [-6.297, 10.42, 5.827], [-10.497, 10.437, 5.821], [-1.881, 6.264, 6.02], [-6.186, 6.269, 6.116], [-10.34, 14.622, 5.844], [2.232, 6.306, 5.947], [-4.336, 9.466, 7.214], [-8.433, 10.572, 7.325], [-8.301, 14.689, 7.446], [0.202, 2.196, 7.463], [0.232, 6.492, 7.793], [-5.095, 10.613, 9.364], [-5.277, 7.033, 8.449], [-2.795, 5.66, 8.684], [-11.988, 12.593, 9.119], [-8.626, 12.614, 9.12], [0.93, 4.17, 9.164], [-4.864, 13.034, 9.188], [-0.25, 8.142, 10.07], [-3.462, 8.966, 10.428], [-1.06, 3.171, 10.411], [-7.045, 9.645, 10.477], [-6.438, 14.509, 10.491], [-9.92, 15.1, 10.452], [-0.67, 5.642, 11.036], [-4.021, 6.572, 11.036], [-3.226, 11.398, 11.268], [2.913, 4.97, 11.248], [-6.774, 12.093, 11.275], [-10.283, 12.721, 11.256], [-2.637, 3.632, 12.275], [-1.802, 8.564, 12.232], [-8.816, 9.953, 12.314], [0.815, 2.936, 12.244], [-5.285, 9.259, 12.278], [-8.168, 14.785, 12.322], [-2.336, 6.006, 12.936], [1.106, 5.288, 12.971], [-5.714, 6.731, 13.019], [-5.043, 11.608, 13.053], [-12.071, 12.958, 13.052], [-8.558, 12.289, 13.071], [-0.366, 7.031, 13.654], [-1.087, 2.152, 13.684], [-7.238, 8.468, 13.705], [-3.749, 7.782, 13.669], [-6.576, 13.331, 13.724], [-10.107, 14.018, 13.703], [2.721, 3.848, 14.577], [-10.461, 11.517, 14.592], [-0.771, 4.526, 14.543], [-3.455, 10.136, 14.573], [-4.184, 5.231, 14.548], [-6.945, 10.828, 14.589], [0.639, 1.766, 15.529], [-8.382, 13.604, 15.536], [1.33, 6.63, 15.512], [-5.546, 8.032, 15.526], [-2.101, 7.327, 15.517], [-4.865, 12.907, 15.54], [-7.996, 16.123, 16.427], [-8.662, 11.253, 16.431], [1.033, 4.291, 16.416], [-1.697, 9.863, 16.422], [-2.425, 4.989, 16.422], [-5.168, 10.558, 16.429], [-0.934, 3.202, 17.011], [-9.97, 15.042, 17.015], [-0.215, 8.075, 17.019], [-7.142, 9.476, 17.022], [-3.667, 8.778, 17.023], [-6.464, 14.349, 17.017], [2.946, 5.03, 17.925], [-10.258, 12.688, 17.923], [-0.53, 5.728, 17.933], [-3.276, 11.301, 17.934], [-3.99, 6.429, 17.936], [-6.758, 11.996, 17.928], [0.862, 2.95, 18.856], [-8.164, 14.778, 18.856], [-2.616, 3.644, 18.868], [-5.37, 9.207, 18.873], [-1.905, 8.513, 18.873], [-8.849, 9.905, 18.866], [-12.038, 12.954, 19.767], [-8.543, 12.259, 19.765], [1.173, 5.299, 19.775], [-5.776, 6.68, 19.797], [-2.306, 5.991, 19.789], [-5.066, 11.557, 19.779], [-1.029, 2.204, 20.36], [-10.064, 14.04, 20.345], [-0.336, 7.077, 20.379], [-7.273, 8.469, 20.372], [-3.804, 7.773, 20.386], [-6.575, 13.341, 20.363], [2.763, 3.858, 21.255], [-10.427, 11.515, 21.259], [-0.726, 4.55, 21.267], [-3.518, 10.12, 21.304], [-4.205, 5.239, 21.289], [-6.96, 10.817, 21.283], [0.692, 1.782, 22.191], [-8.372, 13.609, 22.195], [1.365, 6.648, 22.216], [-5.59, 8.018, 22.232], [-2.113, 7.327, 22.241], [-4.878, 12.89, 22.217]]}, "structure_relaxed_in_r2scan": {"lattice_angstrom": [[4.176, 4.176, 0.0], [-12.527, 12.527, 0.0], [-4.921, 1.816, 39.812]], "species": ["Si", "Si", "Si", "Si", "Si", "Si", "Si", "Si", "Si", "Si", "Si", "Si", "Ti", "Ti", "Ti", "Ti", "Ti", "Ti", "Ti", "Ti", "Ti", "Ti", "Ti", "Ti", "As", "As", "As", "As", "Ga", "Ga", "As", "As", "Ga", "Ti", "Ga", "Ga", "Ga", "Sb", "Sb", "Sb", "Sb", "Sb", "Sb", "Ga", "Ga", "Ga", "Ga", "Ga", "Ga", "As", "As", "As", "As", "As", "As", "Ga", "Ga", "Ga", "Ga", "Ga", "Ga", "Sb", "Sb", "Sb", "Sb", "Sb", "Sb", "Ga", "Ga", "Ga", "Ga", "Ga", "Ga", "As", "As", "As", "As", "As", "As", "Ga", "Ga", "Ga", "Ga", "Ga", "Ga", "Sb", "Sb", "Sb", "Sb", "Sb", "Sb", "Ga", "Ga", "Ga", "Ga", "Ga", "Ga", "As", "As", "As", "As", "As", "As", "Ga", "Ga", "Ga", "Ga", "Ga", "Ga", "Sb", "Sb", "Sb", "Sb", "Sb", "Ga", "Ga", "Sb", "Ga", "Ga", "Ga", "Ga", "Ga", "As", "As", "As", "As", "As", "Ti", "Ti", "Ti", "Ti", "Ti", "Ti", "Ti", "Ti", "Ti", "Ti", "Ti", "Ti", "Si", "Si", "Si", "Si", "Si", "Si", "Si", "Si", "Si", "Si", "Si", "Si", "Ti", "Ti", "Ti", "Ti", "Ti", "Ti", "Ti", "Ti", "Ti", "Ti", "Ti", "Ti", "Si", "Si", "Si", "Si", "Si", "Si", "Si", "Si", "Si", "Si", "Si", "Si", "Ti", "Ti", "Ti", "Ti", "Ti", "Ti", "Ti", "Ti", "Ti", "Ti", "Ti", "Ti", "Si", "Si", "Si", "Si", "Si", "Si", "Si", "Si", "Si", "Si", "Si", "Si", "Ti", "Ti", "Ti", "Ti", "Ti", "Ti", "Ti", "Ti", "Ti", "Ti", "Ti", "Ti"], "cartesian_positions_angstrom": [[-7.228, 10.114, -16.815], [-10.712, 10.828, -16.781], [2.479, 3.14, -16.748], [-0.979, 3.821, -16.759], [-3.69, 9.452, -16.725], [-4.467, 4.581, -16.697], [-5.693, 8.372, -16.222], [-2.227, 7.638, -16.148], [-8.502, 13.926, -16.183], [-5.032, 13.267, -16.131], [1.201, 6.966, -16.129], [0.514, 2.076, -16.035], [-5.311, 10.917, -15.384], [-8.761, 11.589, -15.338], [-2.502, 5.305, -15.336], [0.924, 4.618, -15.285], [-12.3, 12.25, -15.27], [-5.989, 6.042, -15.145], [-3.957, 8.113, -14.392], [-7.353, 8.849, -14.426], [-10.121, 14.336, -14.336], [-6.803, 13.666, -14.339], [-1.304, 2.523, -14.287], [-0.508, 7.296, -14.259], [-6.954, 11.212, -13.501], [-0.882, 4.909, -13.423], [-10.544, 11.922, -13.442], [2.645, 4.228, -13.354], [-4.015, 10.653, -13.101], [-3.825, 5.682, -13.045], [-5.842, 7.778, -12.732], [-2.085, 8.614, -12.756], [1.768, 6.444, -11.941], [-8.482, 12.61, -12.131], [2.128, 2.232, -11.746], [-6.339, 14.308, -11.696], [-1.995, 10.288, -10.828], [-0.131, 2.192, -10.336], [-8.214, 10.451, -10.315], [-4.587, 10.441, -10.359], [-3.596, 6.114, -10.27], [-0.3, 6.263, -10.27], [-8.399, 14.665, -10.026], [-4.099, 8.316, -8.79], [-4.193, 12.489, -8.704], [0.002, 4.217, -8.656], [0.114, 8.252, -8.623], [0.007, 0.202, -8.615], [-8.428, 12.449, -8.586], [-6.27, 12.523, -7.289], [-10.474, 12.547, -7.219], [-2.045, 8.396, -7.32], [-6.231, 8.307, -7.364], [2.088, 4.211, -7.283], [-2.035, 4.159, -7.213], [-6.253, 10.406, -5.938], [-10.45, 10.423, -5.894], [-2.087, 6.294, -5.92], [-6.264, 6.269, -5.915], [-10.434, 14.658, -5.893], [2.092, 6.264, -5.875], [-4.176, 10.439, -4.326], [-8.351, 10.439, -4.326], [0.0, 6.264, -4.326], [-4.176, 6.264, -4.326], [-8.351, 14.615, -4.326], [0.0, 2.088, -4.326], [-8.351, 8.351, -2.748], [-8.351, 12.527, -2.748], [-4.176, 4.176, -2.748], [-4.176, 8.351, -2.748], [0.0, 0.0, -2.748], [0.0, 4.176, -2.748], [-6.264, 12.527, -1.374], [-10.439, 12.527, -1.374], [-2.088, 8.351, -1.374], [-6.264, 8.351, -1.374], [2.088, 4.176, -1.374], [-2.088, 4.176, -1.374], [-6.264, 10.439, 0.0], [-10.439, 10.439, 0.0], [-2.088, 6.264, 0.0], [-6.264, 6.264, 0.0], [-10.439, 14.615, 0.0], [2.088, 6.264, 0.0], [-4.176, 10.439, 1.579], [-8.351, 10.439, 1.579], [0.0, 6.264, 1.579], [-4.176, 6.264, 1.579], [-8.351, 14.615, 1.579], [0.0, 2.088, 1.579], [-8.351, 8.351, 3.158], [-8.351, 12.527, 3.158], [-4.176, 4.176, 3.158], [-4.176, 8.351, 3.158], [0.0, 0.0, 3.158], [0.0, 4.176, 3.158], [-6.264, 12.527, 4.531], [-10.439, 12.527, 4.531], [-2.088, 8.351, 4.531], [-6.264, 8.351, 4.531], [2.088, 4.176, 4.531], [-2.088, 4.176, 4.531], [-6.286, 10.412, 5.832], [-10.491, 10.434, 5.824], [-1.965, 6.281, 6.009], [-6.124, 6.261, 6.165], [-10.348, 14.624, 5.844], [2.194, 6.307, 5.984], [-4.311, 9.456, 7.212], [-8.425, 10.577, 7.344], [-8.302, 14.705, 7.455], [0.189, 2.207, 7.48], [0.112, 6.569, 7.878], [-5.034, 10.601, 9.386], [-5.26, 7.088, 8.496], [-2.842, 5.568, 8.613], [-12.023, 12.611, 9.132], [-8.598, 12.63, 9.123], [0.919, 4.154, 9.212], [-4.844, 13.029, 9.221], [-0.239, 8.132, 10.117], [-3.367, 8.944, 10.393], [-1.102, 3.131, 10.4], [-6.996, 9.618, 10.438], [-6.432, 14.495, 10.465], [-9.925, 15.096, 10.44], [-0.655, 5.599, 11.029], [-3.946, 6.568, 11.039], [-3.2, 11.4, 11.268], [2.91, 4.948, 11.295], [-6.779, 12.082, 11.292], [-10.297, 12.713, 11.254], [-2.604, 3.633, 12.312], [-1.816, 8.563, 12.283], [-8.778, 9.956, 12.299], [0.818, 2.931, 12.25], [-5.238, 9.274, 12.27], [-8.15, 14.783, 12.308], [-2.312, 6.005, 12.951], [1.107, 5.28, 13.003], [-5.689, 6.736, 13.016], [-5.026, 11.622, 13.057], [-12.061, 12.941, 13.069], [-8.558, 12.292, 13.076], [-0.355, 7.023, 13.689], [-1.073, 2.134, 13.718], [-7.214, 8.468, 13.713], [-3.744, 7.771, 13.701], [-6.563, 13.326, 13.727], [-10.098, 14.016, 13.716], [2.721, 3.838, 14.579], [-10.456, 11.508, 14.583], [-0.78, 4.513, 14.536], [-3.445, 10.13, 14.548], [-4.177, 5.226, 14.535], [-6.941, 10.828, 14.576], [0.65, 1.76, 15.558], [-8.371, 13.601, 15.556], [1.342, 6.625, 15.548], [-5.54, 8.04, 15.551], [-2.097, 7.33, 15.552], [-4.855, 12.911, 15.555], [-7.988, 16.115, 16.42], [-8.656, 11.251, 16.42], [1.037, 4.281, 16.412], [-1.689, 9.861, 16.412], [-2.422, 4.982, 16.413], [-5.158, 10.558, 16.416], [-0.924, 3.205, 17.014], [-9.958, 15.044, 17.014], [-0.205, 8.082, 17.02], [-7.13, 9.486, 17.015], [-3.656, 8.79, 17.02], [-6.451, 14.351, 17.011], [2.958, 5.036, 17.887], [-10.245, 12.696, 17.882], [-0.521, 5.734, 17.889], [-3.262, 11.316, 17.885], [-3.98, 6.443, 17.89], [-6.748, 12.008, 17.884], [0.872, 2.955, 18.867], [-8.15, 14.786, 18.861], [-2.606, 3.649, 18.875], [-5.356, 9.22, 18.874], [-1.896, 8.524, 18.876], [-8.837, 9.919, 18.869], [-12.03, 12.959, 19.732], [-8.533, 12.268, 19.729], [1.178, 5.303, 19.739], [-5.768, 6.69, 19.752], [-2.301, 5.994, 19.747], [-5.059, 11.572, 19.737], [-1.029, 2.196, 20.334], [-10.059, 14.033, 20.315], [-0.338, 7.07, 20.343], [-7.269, 8.469, 20.333], [-3.801, 7.767, 20.349], [-6.57, 13.337, 20.334], [2.763, 3.85, 21.185], [-10.424, 11.514, 21.193], [-0.73, 4.551, 21.199], [-3.514, 10.121, 21.219], [-4.205, 5.233, 21.211], [-6.963, 10.813, 21.203], [0.689, 1.766, 22.163], [-8.374, 13.606, 22.176], [1.345, 6.639, 22.19], [-5.596, 8.013, 22.196], [-2.122, 7.308, 22.206], [-4.861, 12.899, 22.188]]}}, {"contact_face": "(011)", "contact_strains_percent": [7.0, 1.5], "area_angstrom2": 87.2, "formula": "As25Ga40Sb20Si32Ti43", "electron_barrier_eV": 0.1, "hole_barrier_eV": 0.31, "interface_energy_J_per_m2": 0.79, "k_mesh": [4, 4, 1], "largest_force_eV_per_angstrom": 0.074, "relaxation_settled": true, "thickest_mixed_layer_angstrom": 1.3, "contact_atoms": 75, "contact_atoms_over_3.6_angstrom_from_the_semiconductors": 47, "structure_from_the_learned_potential": {"lattice_angstrom": [[4.176, 8.351, 0.0], [-8.351, 4.176, 0.0], [4.396, -1.344, 38.401]], "species": ["Ti", "Ti", "Ti", "Ti", "Si", "Si", "Si", "Si", "Si", "Si", "Si", "Si", "Ti", "Ti", "Ti", "Ti", "Ti", "Ti", "Ti", "Ti", "As", "As", "Ti", "As", "As", "As", "Ga", "Ga", "Ga", "Ga", "Ti", "Ga", "Sb", "Sb", "Sb", "Sb", "Sb", "Ga", "Ga", "Ga", "Ga", "Ga", "As", "As", "As", "As", "As", "Ga", "Ga", "Ga", "Ga", "Ga", "Sb", "Sb", "Sb", "Sb", "Sb", "Ga", "Ga", "Ga", "Ga", "Ga", "As", "As", "As", "As", "As", "Ga", "Ga", "Ga", "Ga", "Ga", "Sb", "Sb", "Sb", "Sb", "Sb", "Ga", "Ga", "Ga", "Ga", "Ga", "As", "As", "As", "As", "As", "Ga", "Ga", "Ga", "Ga", "Ga", "Sb", "Sb", "Sb", "Sb", "Sb", "Ga", "Ga", "Ga", "Ga", "Ga", "As", "As", "Ti", "As", "As", "As", "Ti", "Ti", "Ti", "Ti", "Ti", "Ti", "Ti", "Ti", "Si", "Si", "Si", "Si", "Si", "Si", "Si", "Si", "Ti", "Ti", "Ti", "Ti", "Ti", "Ti", "Ti", "Ti", "Si", "Si", "Si", "Si", "Si", "Si", "Si", "Si", "Ti", "Ti", "Ti", "Ti", "Ti", "Ti", "Ti", "Ti", "Si", "Si", "Si", "Si", "Si", "Si", "Si", "Si", "Ti", "Ti", "Ti", "Ti"], "cartesian_positions_angstrom": [[-1.669, 7.653, -17.294], [1.765, 7.784, -17.286], [0.413, 1.415, -17.286], [-4.466, 5.71, -17.285], [-0.108, 9.767, -16.602], [-1.99, 4.95, -16.589], [-6.337, 7.663, -16.543], [-4.093, 11.234, -16.546], [-6.177, 4.186, -16.004], [-1.874, 1.621, -15.856], [-3.98, 7.899, -15.855], [0.027, 6.185, -15.8], [-2.334, 9.855, -15.244], [-0.264, 3.607, -15.181], [-3.725, 3.5, -15.162], [2.51, 5.641, -15.138], [0.45, 8.352, -14.669], [-2.401, 6.392, -14.576], [-0.184, 0.216, -14.579], [-5.692, 6.251, -14.54], [-6.083, 3.738, -13.532], [-1.864, 4.216, -13.212], [0.101, 6.031, -13.106], [2.242, 7.585, -13.069], [1.866, 4.088, -13.06], [-1.589, 8.341, -13.009], [-3.804, 10.02, -12.982], [0.306, 10.259, -12.955], [0.044, 2.223, -12.822], [-3.999, 7.19, -12.557], [-4.073, 4.528, -12.223], [1.972, 6.062, -11.085], [-3.397, 2.158, -10.277], [-0.519, 6.258, -10.264], [-3.927, 10.349, -10.264], [-4.946, 6.275, -10.181], [-0.404, 2.137, -10.182], [0.061, 8.351, -8.759], [-4.067, 4.248, -8.699], [-4.161, 12.502, -8.71], [-0.017, 4.258, -8.626], [-4.142, 8.277, -8.634], [-6.229, 4.155, -7.349], [2.09, 4.198, -7.279], [2.109, 8.316, -7.303], [-2.07, 4.208, -7.222], [-2.032, 8.367, -7.312], [-2.092, 10.446, -5.916], [-6.264, 6.253, -5.928], [2.082, 6.257, -5.891], [-2.093, 2.072, -5.907], [-2.077, 6.306, -5.887], [-4.176, 2.088, -4.326], [-4.176, 6.264, -4.326], [-4.176, 10.439, -4.326], [0.0, 2.088, -4.326], [0.0, 6.264, -4.326], [-4.176, 4.176, -2.748], [-4.176, 8.351, -2.748], [0.0, 0.0, -2.748], [0.0, 4.176, -2.748], [0.0, 8.351, -2.748], [-6.264, 4.176, -1.374], [2.088, 4.176, -1.374], [2.088, 8.351, -1.374], [-2.088, 4.176, -1.374], [-2.088, 8.351, -1.374], [-2.088, 10.439, 0.0], [-6.264, 6.264, 0.0], [2.088, 6.264, 0.0], [-2.088, 2.088, 0.0], [-2.088, 6.264, 0.0], [-4.176, 2.088, 1.579], [-4.176, 6.264, 1.579], [-4.176, 10.439, 1.579], [0.0, 2.088, 1.579], [0.0, 6.264, 1.579], [-4.176, 4.176, 3.158], [-4.176, 8.351, 3.158], [0.0, 0.0, 3.158], [0.0, 4.176, 3.158], [0.0, 8.351, 3.158], [-6.264, 4.176, 4.531], [2.088, 4.176, 4.531], [2.088, 8.351, 4.531], [-2.088, 4.176, 4.531], [-2.088, 8.351, 4.531], [-2.176, 10.44, 5.969], [-6.147, 6.237, 5.891], [2.112, 6.292, 5.957], [-2.102, 2.079, 5.858], [-2.131, 6.264, 5.868], [0.041, 2.154, 7.338], [0.017, 10.405, 7.443], [-0.071, 6.299, 7.449], [-4.125, 6.267, 7.587], [-4.224, 10.723, 7.654], [-0.168, 8.353, 9.025], [-4.383, 8.461, 9.035], [-3.865, 4.067, 9.036], [0.11, 4.24, 8.997], [-0.292, 1.43, 9.776], [-2.3, 8.954, 10.408], [1.768, 7.677, 10.462], [-3.932, 11.365, 10.518], [-1.868, 3.53, 10.446], [-5.675, 3.926, 10.632], [-6.403, 8.136, 10.789], [-1.709, 1.309, 11.952], [-3.938, 7.615, 11.867], [-0.414, 7.842, 11.877], [-6.833, 5.684, 11.951], [-3.763, 4.109, 12.448], [-0.327, 4.227, 12.538], [2.371, 6.175, 12.485], [-2.316, 10.496, 12.533], [-2.2, 6.152, 13.05], [-4.258, 12.263, 13.101], [0.11, 9.898, 13.175], [-6.231, 7.74, 13.349], [-4.161, 9.083, 13.844], [0.179, 6.387, 13.835], [-2.078, 2.796, 13.91], [-6.053, 4.292, 13.902], [-4.454, 6.345, 14.562], [0.381, 2.014, 14.588], [-1.665, 8.314, 14.577], [1.797, 8.447, 14.609], [-4.427, 2.886, 15.367], [1.826, 5.0, 15.38], [-1.618, 4.903, 15.325], [-3.699, 11.134, 15.383], [-4.038, 8.436, 16.119], [-1.966, 2.183, 16.164], [-0.061, 6.941, 16.126], [-6.32, 4.844, 16.15], [0.098, 3.5, 16.698], [-1.973, 9.753, 16.709], [-3.873, 5.03, 16.707], [2.386, 7.117, 16.716], [0.493, 9.052, 17.498], [-5.768, 6.972, 17.479], [-2.322, 7.076, 17.485], [-0.241, 0.813, 17.484], [-2.256, 3.63, 18.23], [-4.341, 9.873, 18.21], [0.556, 5.598, 18.212], [-5.695, 3.508, 18.219], [-1.868, 9.178, 19.001], [0.224, 2.922, 18.991], [2.116, 7.637, 18.995], [-4.143, 5.573, 18.994], [-6.062, 8.409, 19.557], [0.192, 10.508, 19.578], [-1.7, 5.753, 19.58], [-3.788, 11.998, 19.549], [-1.51, 1.425, 20.312], [-3.585, 7.698, 20.365], [-0.141, 7.802, 20.345], [-6.411, 5.696, 20.336]]}, "structure_relaxed_in_r2scan": {"lattice_angstrom": [[4.176, 8.351, 0.0], [-8.351, 4.176, 0.0], [4.403, -1.362, 38.392]], "species": ["Ti", "Ti", "Ti", "Ti", "Si", "Si", "Si", "Si", "Si", "Si", "Si", "Si", "Ti", "Ti", "Ti", "Ti", "Ti", "Ti", "Ti", "Ti", "As", "As", "Ti", "As", "As", "As", "Ga", "Ga", "Ga", "Ga", "Ti", "Ga", "Sb", "Sb", "Sb", "Sb", "Sb", "Ga", "Ga", "Ga", "Ga", "Ga", "As", "As", "As", "As", "As", "Ga", "Ga", "Ga", "Ga", "Ga", "Sb", "Sb", "Sb", "Sb", "Sb", "Ga", "Ga", "Ga", "Ga", "Ga", "As", "As", "As", "As", "As", "Ga", "Ga", "Ga", "Ga", "Ga", "Sb", "Sb", "Sb", "Sb", "Sb", "Ga", "Ga", "Ga", "Ga", "Ga", "As", "As", "As", "As", "As", "Ga", "Ga", "Ga", "Ga", "Ga", "Sb", "Sb", "Sb", "Sb", "Sb", "Ga", "Ga", "Ga", "Ga", "Ga", "As", "As", "Ti", "As", "As", "As", "Ti", "Ti", "Ti", "Ti", "Ti", "Ti", "Ti", "Ti", "Si", "Si", "Si", "Si", "Si", "Si", "Si", "Si", "Ti", "Ti", "Ti", "Ti", "Ti", "Ti", "Ti", "Ti", "Si", "Si", "Si", "Si", "Si", "Si", "Si", "Si", "Ti", "Ti", "Ti", "Ti", "Ti", "Ti", "Ti", "Ti", "Si", "Si", "Si", "Si", "Si", "Si", "Si", "Si", "Ti", "Ti", "Ti", "Ti"], "cartesian_positions_angstrom": [[-1.65, 7.709, -17.275], [1.789, 7.817, -17.291], [0.412, 1.441, -17.278], [-4.461, 5.75, -17.27], [-0.091, 9.805, -16.584], [-1.984, 5.002, -16.562], [-6.34, 7.674, -16.533], [-4.074, 11.244, -16.551], [-6.161, 4.186, -16.015], [-1.873, 1.653, -15.835], [-3.984, 7.931, -15.809], [0.035, 6.236, -15.825], [-2.304, 9.9, -15.199], [-0.256, 3.641, -15.151], [-3.721, 3.542, -15.13], [2.535, 5.671, -15.137], [0.528, 8.381, -14.671], [-2.385, 6.432, -14.524], [-0.138, 0.213, -14.593], [-5.758, 6.226, -14.555], [-6.066, 3.712, -13.559], [-1.866, 4.239, -13.214], [0.142, 6.08, -13.107], [2.301, 7.569, -13.117], [1.764, 4.071, -13.136], [-1.427, 8.32, -12.997], [-3.735, 9.515, -12.984], [0.268, 10.292, -12.933], [-0.038, 2.168, -12.826], [-4.212, 7.146, -12.48], [-4.091, 4.546, -12.267], [1.994, 6.062, -11.106], [-3.378, 2.137, -10.259], [-0.498, 6.25, -10.252], [-3.908, 10.333, -10.278], [-5.058, 6.23, -10.117], [-0.406, 2.118, -10.159], [0.06, 8.336, -8.731], [-4.078, 4.218, -8.698], [-4.176, 12.451, -8.692], [-0.018, 4.249, -8.605], [-4.183, 8.285, -8.65], [-6.234, 4.141, -7.327], [2.087, 4.189, -7.258], [2.099, 8.318, -7.274], [-2.079, 4.213, -7.211], [-2.055, 8.359, -7.316], [-2.095, 10.432, -5.917], [-6.261, 6.24, -5.927], [2.082, 6.253, -5.886], [-2.093, 2.075, -5.906], [-2.076, 6.311, -5.89], [-4.176, 2.088, -4.326], [-4.176, 6.264, -4.326], [-4.176, 10.439, -4.326], [0.0, 2.088, -4.326], [0.0, 6.264, -4.326], [-4.176, 4.176, -2.748], [-4.176, 8.351, -2.748], [0.0, 0.0, -2.748], [0.0, 4.176, -2.748], [0.0, 8.351, -2.748], [-6.264, 4.176, -1.374], [2.088, 4.176, -1.374], [2.088, 8.351, -1.374], [-2.088, 4.176, -1.374], [-2.088, 8.351, -1.374], [-2.088, 10.439, 0.0], [-6.264, 6.264, 0.0], [2.088, 6.264, 0.0], [-2.088, 2.088, 0.0], [-2.088, 6.264, 0.0], [-4.176, 2.088, 1.579], [-4.176, 6.264, 1.579], [-4.176, 10.439, 1.579], [0.0, 2.088, 1.579], [0.0, 6.264, 1.579], [-4.176, 4.176, 3.158], [-4.176, 8.351, 3.158], [0.0, 0.0, 3.158], [0.0, 4.176, 3.158], [0.0, 8.351, 3.158], [-6.264, 4.176, 4.531], [2.088, 4.176, 4.531], [2.088, 8.351, 4.531], [-2.088, 4.176, 4.531], [-2.088, 8.351, 4.531], [-2.186, 10.431, 5.968], [-6.156, 6.231, 5.9], [2.126, 6.291, 5.97], [-2.092, 2.089, 5.844], [-2.129, 6.265, 5.869], [0.036, 2.194, 7.345], [0.027, 10.459, 7.416], [-0.071, 6.361, 7.448], [-4.116, 6.275, 7.583], [-4.211, 10.692, 7.665], [-0.113, 8.437, 9.024], [-4.309, 8.441, 9.09], [-3.85, 4.092, 9.058], [0.136, 4.29, 8.984], [-0.392, 1.34, 9.73], [-2.218, 9.036, 10.38], [1.802, 7.645, 10.459], [-3.867, 11.387, 10.508], [-1.818, 3.52, 10.435], [-5.618, 3.927, 10.688], [-6.528, 8.143, 10.849], [-1.751, 1.292, 11.945], [-4.025, 7.738, 11.774], [-0.448, 7.847, 11.84], [-6.875, 5.702, 11.915], [-3.77, 4.109, 12.501], [-0.362, 4.21, 12.584], [2.349, 6.173, 12.499], [-2.372, 10.481, 12.555], [-2.236, 6.197, 13.026], [-4.273, 12.27, 13.107], [0.093, 9.896, 13.176], [-6.222, 7.745, 13.33], [-4.164, 9.074, 13.857], [0.151, 6.394, 13.821], [-2.097, 2.764, 13.911], [-6.082, 4.32, 13.883], [-4.471, 6.359, 14.586], [0.355, 2.029, 14.58], [-1.679, 8.346, 14.583], [1.762, 8.428, 14.601], [-4.441, 2.901, 15.349], [1.818, 4.995, 15.367], [-1.637, 4.904, 15.296], [-3.712, 11.134, 15.375], [-4.038, 8.443, 16.124], [-1.976, 2.183, 16.16], [-0.074, 6.932, 16.111], [-6.328, 4.842, 16.135], [0.094, 3.502, 16.699], [-1.97, 9.76, 16.711], [-3.877, 5.038, 16.708], [2.371, 7.122, 16.715], [0.489, 9.053, 17.488], [-5.772, 6.98, 17.482], [-2.318, 7.079, 17.488], [-0.243, 0.807, 17.476], [-2.251, 3.632, 18.228], [-4.334, 9.882, 18.215], [0.553, 5.611, 18.217], [-5.691, 3.525, 18.226], [-1.865, 9.184, 19.0], [0.228, 2.934, 18.996], [2.118, 7.633, 18.99], [-4.137, 5.573, 18.99], [-6.049, 8.424, 19.573], [0.2, 10.502, 19.571], [-1.699, 5.766, 19.586], [-3.787, 12.017, 19.562], [-1.502, 1.43, 20.302], [-3.576, 7.706, 20.365], [-0.133, 7.804, 20.355], [-6.39, 5.713, 20.343]]}}], "notes_on_the_results": {"notes": ["in cells 1 and 3 the two interfaces together are rich in the semiconductor's anions, as the search could choose among a face's endings and add atoms; a real contact with fewer to draw on could have another barrier", "at electron barriers under 0.19 eV the Fermi level is inside r²SCAN's own conduction band, whose electrons may hold the barrier up", "the search could add or remove atoms at the chemical potentials given, as if from a reservoir, and the interface energy includes what that gained; had the two crystals been their only source, with pure elements left over or the alloy's proportions shifted, the same cells would give 1.75 J/m², or less if those elements reacted in turn", "along (001) this ordered alloy is a stack of pure planes, and the search tried only three of each face's four endings, so which parent compound's layer meets the contact, and a surplus of up to a plane, may come from that limit or from only a slight preference"]}, "run_times": ["structure search with the learned potential PET-MAD, 4 runs (160 to 211 atoms): 728 to 1,049 s each on 16 vCPUs (AMD EPYC, Intel Xeon).", "r²SCAN relaxation in our DFT code, 2 runs (160 to 188 atoms): 307 to 469 s each on 16 vCPUs (AMD EPYC).", "r²SCAN single point in our DFT code (188 atoms): 395 s on 60 vCPUs (AMD EPYC).", "r²SCAN relaxation in our DFT code (211 atoms): 183 s on 60 vCPUs (AMD EPYC).", "r²SCAN single point in our DFT code, 2 runs (160 to 211 atoms): 131 to 188 s each on 60 vCPUs (AMD EPYC)."]}